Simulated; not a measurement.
{"material": "amorphous Ge₅₀Si₁₁Te₃₉", "nominal_atomic_percent": {"Ge": 50.0, "Si": 11.0, "Te": 39.0}, "how_its_cells_were_made": "A learned potential (a NEP) cooled 6 melts of about 100 atoms (starting temperature 1200 K) at 0.7 K/ps, under 0.3 GPa, and another, PET-MAD, annealed them. VASP, in r²SCAN+rVV10 without spin, then relaxed each glass's atoms and volume at 0 K. The melts were cooled under a load, which was chosen to bring six trial glasses near their measured densities. So fast a quench leaves more disorder than a real glass has, and the composition may really crystallise or unmix.", "cell": "Number 4 of 6. One cell's values scatter about the glass's.", "atoms_in_the_cell": {"Ge": 50, "Si": 11, "Te": 39}, "structure": {"method": "A learned potential's quench, last relaxed in r²SCAN+rVV10 by our DFT code.", "cubic_cell_side_angstrom": 14.184, "positions_angstrom": {"Ge": [[12.84, 9.42, 4.64], [14.17, 6.96, 2.12], [1.99, 9.07, 6.63], [1.79, 0.8, 11.62], [9.11, 8.39, 13.29], [6.54, 4.89, 6.43], [12.21, 10.67, 8.25], [2.98, 11.29, 7.0], [6.67, 10.41, 6.75], [9.97, 12.42, 12.28], [9.33, 8.94, 4.05], [7.48, 3.16, 12.24], [6.57, 14.02, 2.53], [12.66, 11.18, 0.82], [12.94, 1.1, 0.08], [2.04, 6.24, 3.26], [11.28, 8.9, 9.79], [6.62, 4.13, 3.91], [12.75, 8.06, 12.31], [12.06, 3.44, 6.87], [4.9, 4.37, 9.95], [10.26, 4.58, 2.13], [3.25, 7.61, 8.21], [8.21, 2.17, 8.7], [1.59, 4.72, 5.19], [2.32, 8.5, 4.21], [2.97, 0.72, 13.82], [10.94, 0.62, 1.65], [2.48, 12.57, 2.06], [13.6, 0.11, 12.07], [4.85, 1.88, 9.55], [10.64, 11.73, 6.62], [10.6, 2.42, 3.52], [0.39, 7.02, 13.87], [4.64, 3.76, 2.44], [10.91, 6.66, 6.44], [3.73, 5.98, 11.58], [9.56, 13.96, 7.23], [12.94, 0.19, 9.68], [13.68, 9.09, 6.94], [10.74, 4.48, 13.86], [11.19, 12.38, 2.4], [0.8, 10.77, 1.39], [1.04, 12.76, 6.89], [3.11, 0.11, 9.59], [13.64, 2.47, 8.88], [4.85, 11.48, 5.4], [3.56, 11.84, 9.34], [5.67, 11.0, 10.44], [9.19, 10.99, 2.65]], "Si": [[8.07, 5.54, 2.62], [12.17, 5.88, 2.99], [7.46, 7.66, 3.47], [0.35, 9.14, 3.05], [9.01, 9.96, 6.21], [11.31, 7.66, 4.31], [6.17, 8.89, 1.96], [13.85, 12.29, 8.83], [3.67, 5.8, 1.55], [12.02, 11.67, 4.6], [5.3, 7.22, 0.57]], "Te": [[11.56, 8.77, 0.53], [3.74, 5.07, 7.63], [6.85, 0.84, 10.9], [5.86, 7.44, 5.36], [11.31, 3.78, 9.77], [8.77, 0.5, 0.24], [1.04, 0.87, 1.47], [7.41, 10.71, 0.71], [2.96, 2.66, 4.1], [3.9, 12.48, 13.9], [1.86, 9.22, 13.76], [9.33, 8.08, 7.99], [7.92, 1.84, 4.01], [1.25, 11.11, 10.42], [13.22, 6.61, 7.73], [1.87, 1.0, 7.46], [7.55, 4.73, 9.91], [9.55, 4.46, 5.99], [5.93, 1.92, 7.18], [12.67, 11.8, 12.43], [10.64, 6.41, 11.99], [10.16, 2.49, 12.15], [5.66, 8.73, 8.81], [7.28, 5.7, 0.2], [2.34, 4.99, 13.68], [5.15, 8.05, 12.39], [0.09, 12.87, 4.47], [13.3, 3.91, 4.24], [9.18, 10.08, 11.07], [13.22, 3.72, 0.02], [10.38, 13.92, 9.95], [8.01, 12.48, 4.42], [1.8, 7.25, 10.33], [1.25, 3.22, 10.8], [6.84, 12.42, 8.44], [5.15, 2.03, 0.5], [4.59, 13.88, 4.57], [11.85, 0.86, 6.32], [4.15, 10.14, 3.09]]}}, "density": {"method": "The volume that VASP's r²SCAN+rVV10 gave after the learned potential's quench.", "known_error": "It was about 4% under the measured density in 32 chalcogenide glasses and films.", "g_per_cm3": 5.19}, "thermal_conductivity": {"method": "Calculated by the harmonic theory of Allen and Feldman, in r²SCAN+rVV10 without spin, by our plane-wave PAW DFT code. That relaxed the cell's atoms again at its volume, to 0.003 eV/Å, and found its force constants by perturbation theory, at 300 eV and Γ. They were interpolated to 4×4×4 wavevectors. The long-ranged forces of the Born charges are left out in this cell, where the filled and empty levels at that k-point, which may be a defect's, lie within 0.5 eV, and the levels there are smeared by 0.05 eV. A mode's diffusivity sums its couplings to the others by the heat flux, and we gave that sum's delta function a Gaussian's standard deviation of 0.4 meV, which is four spacings of the lower half of the modes. The modes have Bose–Einstein statistics, and the structure is frozen at every temperature. Anharmonicity, the long free paths of sound waves, any electrons' heat and a film's interfaces are left out.", "known_error": "It usually reads low, and it failed its check on changes. For about 35 chalcogenide glasses and films at room temperature, it gave a median of about 0.75 of the measured value, and 0.6 to 1.15 for eight in ten. Most bulk selenides read about 0.7, as did Ge₂Sb₂Te₅, the best-measured film, while one laboratory's films and two Te-rich glasses mostly read high. It followed the changes among bulk Ge–Ga–Se glasses, but among like tellurides it did worse than assuming none. Other temperatures are unchecked, and many such glasses soften or crystallise below 600 K.", "at_300_k_w_per_m_k": 0.18, "along_x_y_and_z_at_300_k_w_per_m_k": [0.194, 0.182, 0.163], "by_temperature_w_per_m_k": {"100 K": 0.162, "150 K": 0.172, "200 K": 0.177, "250 K": 0.179, "300 K": 0.18, "400 K": 0.181, "500 K": 0.181, "600 K": 0.182}}, "run_times": ["r²SCAN+rVV10 relaxation, perturbation theory and Allen–Feldman sums in our DFT code (100 atoms): 862 s on 16 vCPUs (AMD EPYC)."]}